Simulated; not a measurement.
{"formula": "Ba3Ag2Bi4", "space_group": "C2/m", "property": "Bader charges", "method": {"name": "r²SCAN+rVV10, with Bader's analysis of the density", "program": "our DFT code", "known_error": "In our tests on over 100 crystals, our DFT code's and VASP's mean charges of an element differed by 0.01 e in the median, and by about 0.3 e at most, in perchlorates, where our DFT code's match a calculation with all the electrons."}, "notes": ["Sites are numbered by element in the order of the structure's list, and are given only where an element's atoms differ by 0.05 e or more.", "A Bader charge is not an oxidation state: in a salt it's usually smaller, and in an alloy it also counts how the atoms share the space.", "Our own script averages the atoms' charges, and gives any maximum of the density on a bond between two like atoms of a non-metal or metalloid to those atoms.", "Electrons between the atoms, as in an electride, count as an atom's unless the density has a maximum there.", "The values leave out spin–orbit coupling."], "caution": "The crystal's structure or ground state is in some doubt; see the notes after the results.", "values": {"mean_charges_e": {"Ba": 1.25, "Ag": -0.26, "Bi": -0.81}, "charges_of_unlike_sites_e": {"Bi1": -0.89, "Bi2": -0.73}, "mean_basin_volumes_Å3": {"Ba": 29.8, "Ag": 24.4, "Bi": 41.5}}, "structure": {"cell": {"a": 12.979, "b": 5.012, "c": 9.739, "beta": 106.33}, "sites": [["Ba", "2a", 0, 0, 0], ["Ba", "4i", 0.3814, 0, 0.318], ["Ag", "4i", 0.2975, 0, 0.6306], ["Bi", "4i", 0.0953, 0, 0.3845], ["Bi", "4i", 0.2864, 0, 0.9259]], "relaxed_in": "r²SCAN+rVV10", "starting_structure": "a calculated one from the Alexandria database"}, "ground_state": {"method": "r²SCAN+rVV10", "program": "our DFT code", "energy_above_hull_meV_per_atom": 68, "magnetic_order": "none"}, "notes_on_the_results": {"notes": ["The remaining notes are on the crystal's structure and ground state.", "The ground state's bands, in r²SCAN+rVV10, touch or overlap only slightly, and that functional can close a real gap.", "Spin–orbit coupling takes the ground state's density of states at the Fermi level from 0.08 to 0.11 per eV per atom."]}, "run_times": {"this_property": ["Our DFT code, r²SCAN+rVV10 single point with Bader charges (9 atoms, 300 k-points): 25 s on 16 vCPUs (Intel Xeon)."]}}